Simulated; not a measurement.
{"formula": "Y2Cu3Ga4Al", "space_group": "P-4m2", "property": "surface energy and work function", "of": {"face": "(0 0 1)", "terminations": ["Cu, with 2 Ga at 1.38 Å beneath it as cut", "Y, with Ga at 1.17 Å beneath it as cut"]}, "method": {"name": "r²SCAN on a slab", "program": "dft", "known_error": "In our r²SCAN tests, work functions were 0.2 eV too low on average and up to 0.7 (37 faces of 16 crystals), and five elements' mean surface energies within 21% of measurement; compounds' are untested."}, "notes": ["The surface stress is rough: in our test on one face of a metal, it went from 0.8 to 1.9 N/m with the mesh and the thickness.", "The cut breaks 24.4 Y–Cu (3.09 Å), 24.4 Y–Ga (3.26 Å) and 6.1 Cu–Ga (2.35 Å) bonds per nm², for the two new faces together.", "The slab's two sides differ, so its energy and stress are their means, and any pair of numbers is in the order of the terminations.", "The slab is bare and stoichiometric. A learned potential (PET-OMat) chose its cut and starting positions, from which r²SCAN relaxed it, with its middle held. A reconstruction may have been missed, and no other thickness was tried."], "values": {"mean_surface_energy_J_per_m2": 1.59, "work_function_eV": [4.27, 2.73], "mean_tensile_surface_stress_averaged_over_directions_N_per_m": 0.6, "outer_atoms_move_out_from_slab_middle_A": [{"Cu": 0.0}, {"Y": -0.41}]}, "structure": {"cell": {"a": 4.045, "c": 10.488}, "sites": [["Y", "2g", 0, 0.5, 0.256], ["Cu", "1a", 0, 0, 0], ["Cu", "2g", 0, 0.5, 0.6316], ["Ga", "1c", 0.5, 0.5, 0.5], ["Ga", "1d", 0, 0, 0.5], ["Ga", "2g", 0, 0.5, 0.8553], ["Al", "1b", 0.5, 0.5, 0]], "relaxed_in": "r²SCAN", "starting_structure": "a calculated one from the Alexandria database", "slab": {"atoms": 10, "thickness_A": 10.5, "surface_cell": {"a": 4.05, "b": 4.05, "gamma": 90.0}}}, "ground_state": {"method": "r²SCAN", "program": "dft", "energy_above_hull_meV_per_atom": 16, "magnetic_order": "none"}, "run_times": {"this_property": ["The learned potential PET-OMat, first guess at the structure, which DFT may not use (10 atoms): 12 s on 4 vCPUs (AMD EPYC).", "The learned potential PET-OMat, screening and relaxations of candidate slabs, 3 runs (at most 112 atoms): from 21 s (1 face) to 2.9 min (13 faces) on 16 vCPUs (Intel Xeon), summing to 3.5 min.", "r²SCAN relaxation in a fixed cell, 3 runs (cell with vacuum): from 14 s (10 atoms, 81 k-points, 4 steps) to 2.1 min (50 atoms, 28 k-points, 5 steps) on 16 vCPUs, summing to 2.7 min.", "r²SCAN single point, 5 runs: from 8 s (10 atoms, 1,372 k-points) to 64 s (50 atoms, 50 k-points, cell with vacuum) on 16 vCPUs (AMD EPYC), summing to 2.4 min.", "r²SCAN single point (10 atoms, 196 k-points, cell with vacuum): 29 s on 4 vCPUs (AMD EPYC).", "Together these used 2.4 vCPU-hours.", "These runs were for 3 cuts of its faces together."]}}